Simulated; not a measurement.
{"formula": "Nb3ZnC2", "space_group": "P6_3/mmc", "property": "Bader charges", "method": {"name": "r²SCAN, with Bader's analysis of the density", "program": "our DFT code", "known_error": "In our tests on over 100 crystals, our DFT code's and VASP's mean charges of an element differed by 0.01 e in the median, and by about 0.3 e at most, in perchlorates, where our DFT code's match a calculation with all the electrons."}, "notes": ["Sites are numbered by element in the order of the structure's list, and are given only where an element's atoms differ by 0.05 e or more.", "A Bader charge is not an oxidation state: in a salt it's usually smaller, and in an alloy it also counts how the atoms share the space.", "Our own script averages the atoms' charges, and gives any maximum of the density on a bond between two like atoms of a non-metal or metalloid to those atoms.", "Electrons between the atoms, as in an electride, count as an atom's unless the density has a maximum there."], "structure": {"cell": {"a": 3.171, "c": 18.566}, "sites": [["Nb", "2a", 0, 0, 0], ["Nb", "4f", "1/3", "2/3", 0.1326], ["Zn", "2b", 0, 0, 0.25], ["C", "4f", "1/3", "2/3", 0.5722]], "relaxed_in": "r²SCAN", "starting_structure": "a calculated one from the Open Quantum Materials Database"}, "values": {"mean_charges_e": {"Nb": 1.44, "Zn": -0.6, "C": -1.86}, "charges_of_unlike_sites_e": {"Nb1": 1.71, "Nb2": 1.3}, "mean_basin_volumes_Å3": {"Nb": 13.1, "Zn": 18.7, "C": 11.4}}, "ground_state": {"method": "r²SCAN", "program": "our DFT code", "energy_above_hull_meV_per_atom": 74, "magnetic_order": "none"}, "run_times": {"this_property": ["Our DFT code, r²SCAN single point with Bader charges (12 atoms, 768 k-points): 38 s on 4 vCPUs (AMD EPYC)."]}}